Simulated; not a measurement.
{"formula": "CoMnCr2O6", "space_group": "R3", "property": "magnetic ordering temperature, exchange couplings and magnons", "method": {"name": "r²SCAN linear response, with a classical Monte Carlo", "program": "The DFT code and UppASD 6.0.2"}, "notes": ["The spins are turned slightly, with all the electrons free to relax, and the energy is mapped on E = −Σ J e·e over pairs of unit vectors, so a positive J favours parallel spins.", "In a ferrimagnet the Curie–Weiss temperature describes only the susceptibility far above the transition, and says little about the transition itself.", "The response leaves out the U with which the crystal was relaxed.", "The Curie–Weiss temperature is much rougher than an ordering temperature, and can have the wrong sign where couplings compete.", "A coupling's neighbours are the number of such pairs that an atom of its first site has, on average.", "With the same couplings, quantum spins S would have mean-field and Curie–Weiss temperatures (S + 1)/S times as large as these classical ones.", "An element's sites are numbered as they come in the structure.", "The remaining notes are on the crystal's structure and ground state.", "In our tests on oxides, the gap in r²SCAN with a U missed measured ones by 0.5 eV on average, and was about as often too wide as too narrow.", "r²SCAN+U can choose the wrong magnetic order, or give one to a crystal that really has none."], "values": {"curie_temperature_K": 234, "mean_field_temperature_K": 320, "curie_weiss_temperature_K": -203, "model_keeps_the_order": true, "magnon_bandwidth_meV": 78, "spin_wave_stiffness_meV_Å2": 154, "exchange_stiffness_pJ_per_m": 3.8, "mean_spins_with_what_they_induce_μB": {"Co": 2.89, "Mn": 3.07, "Cr1": 2.93, "Cr2": 2.89}, "chief_couplings": [{"pair": "Mn–Cr1", "distance_Å": 2.67, "neighbours": 1, "spins": "parallel", "J_meV": 2.6}, {"pair": "Mn–Cr1", "distance_Å": 3.42, "neighbours": 3, "spins": "parallel", "J_meV": -0.8}, {"pair": "Co–Cr2", "distance_Å": 2.77, "neighbours": 1, "spins": "opposed", "J_meV": -16.9}, {"pair": "Co–Cr2", "distance_Å": 3.36, "neighbours": 3, "spins": "opposed", "J_meV": -13.9}, {"pair": "Mn–Cr2", "distance_Å": 2.9, "neighbours": 3, "spins": "parallel", "J_meV": 0.24}, {"pair": "Co–Cr1", "distance_Å": 2.94, "neighbours": 3, "spins": "opposed", "J_meV": 2.2}, {"pair": "Co–Mn", "distance_Å": 3.54, "neighbours": 3, "spins": "opposed", "J_meV": -9.7}, {"pair": "Co–Mn", "distance_Å": 3.78, "neighbours": 3, "spins": "opposed", "J_meV": -10.3}, {"pair": "Cr1–Cr2", "distance_Å": 3.61, "neighbours": 3, "spins": "parallel", "J_meV": 2.5}, {"pair": "Cr1–Cr2", "distance_Å": 3.71, "neighbours": 3, "spins": "parallel", "J_meV": 1.1}]}, "structure": {"cell": {"a": 4.991, "c": 13.526}, "sites": [["Co", "3a", 0, 0, 0], ["Mn", "3a", 0, 0, 0.486], ["Cr", "3a", 0, 0, 0.2886], ["Cr", "3a", 0, 0, 0.7948], ["O", "9b", 0.0157, 0.3003, 0.3919], ["O", "9b", 0.021, 0.6742, 0.5528]], "relaxed_in": "r²SCAN+U (U = 2.3 eV on Co, 1.7 eV on Mn and 1 eV on Cr)", "starting_structure": "a calculated one from the Alexandria database"}, "ground_state": {"method": "r²SCAN+U", "program": "dft", "energy_above_hull_meV_per_atom": 27, "magnetic_order": "ferrimagnetic"}, "notes_on_the_results": {"notes": ["In this calculation it is an insulator.", "All of one atom's couplings add up to: Co +112, Mn +59.6, Cr1 +5.61, Cr2 +69.1 meV. In such a sum each counts as positive where it favours this order. The model fades them out between 7 and 14 Å, and each sum is of the faded ones, though the chief couplings are given whole. In the model, parallel spins lie 57 meV per spin above this order, with the structure held.", "In the model this order is stable against every small turn, so no spiral, canting or other order lies lower.", "The magnons are from linear spin-wave theory without anisotropy. Their stiffness is the geometric mean of three principal values that run from 140 to 180 meV Å².", "The response is on a k-mesh of 343 points, with a smearing of 0.05 eV.", "For Cr, Mn, Fe and Ni, r²SCAN's couplings are usually too strong (judging by Alaei et al., arXiv:2504.15764). Classical spins order too low, which partly hides that in the temperature."]}, "run_times": {"this_property": ["r²SCAN single point (10 atoms, 196 k-points, spin-polarised, light settings): 30 s on 4 vCPUs (AMD EPYC).", "r²SCAN single point with exchange couplings (10 atoms, 7×7×7 k-mesh, spin-polarised): 1.8 min on 16 vCPUs (AMD EPYC).", "UppASD, classical Heisenberg Monte Carlo temperature scan with the model's ground state and spin waves (4 spins and 970 couplings per cell, supercells of some thousands of spins): 2.4 min on 2 vCPUs (Intel Xeon).", "Together these used 36 vCPU-minutes."]}}